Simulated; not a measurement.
{"formula": "CsLaFeZr6Cl18", "space_group": "P-31c", "property": "refractive index and optical absorption", "method": {"name": "r²SCAN+rVV10 by independent particles, moved to HSE06's gap, without excitons, local fields, phonons or spin–orbit coupling", "program": "dft", "known_error": "In our tests on 54 crystals with direct gaps over 1.2 eV, it missed the refractive index measured below the gap by 3% on average, while Abbe numbers were about a quarter too high, and absorption near the edge was often only half the measured."}, "notes": ["r²SCAN+rVV10 misplaces the f levels of La, so the transitions from or to them are unreliable.", "The onsets share the error of HSE06's gap. In our tests on eight compounds of Cr, Fe, Co or Ni without moments, HSE06's gap was always wider than the measured one, by 0.5 to 2.3 eV, about as much as it lay above plain r²SCAN's.", "The remaining notes are on the crystal's structure and ground state.", "The gap of a halide in r²SCAN+rVV10 is typically 25 to 35% too narrow, by our tests."], "caution": "Some of these results are doubtful; see the notes after them.", "structure": {"cell": {"a": 9.595, "c": 18.286}, "sites": [["Cs", "2c", "1/3", "2/3", 0.25], ["La", "2d", "2/3", "1/3", 0.25], ["Fe", "2b", 0, 0, 0], ["Zr", "12i", 0.0412, 0.2228, 0.5758], ["Cl", "12i", 0.0428, 0.2359, 0.3382], ["Cl", "12i", 0.0715, 0.4604, 0.6621], ["Cl", "12i", 0.1501, 0.4282, 0.0005]], "relaxed_in": "r²SCAN+rVV10", "starting_structure": "a measured one from the Crystallography Open Database"}, "values": {"refractive_index_at_long_wavelengths": 2.13, "electronic_permittivity": 4.55, "refractive_index_at_589_nm": 2.32, "birefringence_at_long_wavelengths": 0.001, "birefringence_at_589_nm": 0.005, "abbe_number": null, "onset_of_direct_absorption_at_1_per_μm_eV": 2.53, "onset_above_band_gap_eV": 0.06, "onset_of_direct_absorption_at_10_per_μm_eV": 2.65, "direct_absorption_at_589_nm_per_μm": 0, "efficiency_of_an_ideal_solar_cell_0.5_μm_thick_by_direct_absorption_percent": 11.2}, "ground_state": {"method": "r²SCAN+rVV10", "program": "dft", "energy_above_hull_meV_per_atom": 0, "magnetic_order": "none"}, "notes_on_the_results": {"notes": ["Every transition is moved up by 0.61 eV, which makes the least direct gap 2.49 eV, as in HSE06. The band gap in HSE06 is 2.47 eV, and without phonons nothing is absorbed between the two.", "The transition across r²SCAN+rVV10's least direct gap, at M, is forbidden or nearly so: its Kane energy 2|p|²/m is under 0.01 eV. The first transition at that point whose mean Kane energy is 1 eV or more lies 1.88 eV higher.", "The polarisations' onsets lie close together: their spread, from where one reaches 1 per μm to where all do, is 0.06 eV.", "Up to 9 eV, the mean ε₂, smoothed by 0.1 eV, has 6 peaks, of which the lowest in energy and the most prominent are 3.5 at 2.7 eV, 3.1 at 3.3 eV, 6.6 at 4.6 eV and 5.3 at 6.0 eV.", "The mean index rises by 0.4158 from 656 to 486 nm, for an Abbe number of 3.2, which doesn't count, since the crystal absorbs at or near those wavelengths.", "Sunlight (AM1.5G) offers 6.6 mA/cm² above the band gap of 2.47 eV, of which a film 500 nm thick on a mirror, with no reflection at its front, absorbs 5.6. With only the radiative loss of a perfect absorber with that gap, a film's efficiency would be 11.2%.", "If this gap lies between the filled and the empty d levels of Fe, HSE06 may overstate it, since in pyrite it sets such levels over 1 eV farther apart than GW does (Zhang and Jiang, 2021, Front. Chem. 9, 747972). The onsets would then be too high, and the index too low."]}, "run_times": {"this_property": ["HSE06 single point with band energies (54 atoms, 4 k-points, bands at 2 k-points): 51 s on 32 vCPUs (Intel Xeon).", "r²SCAN+rVV10 single point with independent-particle optics (54 atoms, 18 k-points, 587 bands, k·p interpolation between the k-points): 2.1 min on 16 vCPUs (Intel Xeon).", "r²SCAN+rVV10 single point with independent-particle optics (54 atoms, 18 k-points, 1 k-point for the optics, 190 empty bands): 1.9 min on 16 vCPUs (Intel Xeon).", "Together these used 92 vCPU-minutes."]}}